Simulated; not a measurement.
{"material": "amorphous Ba₀.₈Zr₀.₂O₁.₂ on monolayer WSe₂", "family": "amorphous insulators on monolayer channels", "design": {"channel": "WSe2", "host": "Ba", "guest": "Zr", "share": 0.2, "nitrogen": 0}, "what": "one periodic stack of amorphous Ba₀.₈Zr₀.₂O₁.₂ and monolayer WSe₂, with two interfaces", "formula": "Ba40W12Zr10H8O64Se24", "method": "A stack is periodic, with one perfect trigonal prismatic sheet of 12 formula units between the two faces of a film of the insulator. The film was melted and quenched alone by the learned potential PET-MAD, with every mass set to 25 u, and four hydrogens on each face, which extra anions balance (two H₂O in an oxide). Restraints kept it within 21 Å, the anions apart, and each hydrogen on an anion near its face. That potential, with D3's dispersion, laid the sheet on the film and set the stack's height. Then r²SCAN+rVV10 relaxed its atoms for up to about eight steps at Γ, and r²SCAN at one other k-point lined up the sheet and the film's middle by the potentials at their atoms. The insulator's edges are medians over 6 cells of the glass alone, which PET-MAD quenched and r²SCAN relaxed. They are from PBE0 with 1/ε∞ of exact exchange, in one snapshot of PET-MAD's zero-point and 300 K vibrations. The sheet is cut from the 2H crystal, as r²SCAN+rVV10 relaxes that. Its edges are the free sheet's in HSE06, each moved as spin–orbit coupling moves r²SCAN's. The code is our DFT code, but for the crystal, the spin–orbit shifts and the glass's ε∞, which are VASP's.", "check_against_measurements": {"summary": "This method failed its check, against 20 barriers for holes by photoemission on MoS₂ and WS₂ of one or more layers. A change of insulator was 1.31 eV off (root mean square), where 0.5 was allowed and predicting no change gives 1.28. The values were 1.0 eV off, and the worst, one each of TiO₂ and ZnO, 2.5 eV. Three changes of channel on silica were 0.95 eV off, against 0.57. Six conduction edges by internal photoemission were from 0.4 eV too low to 1.4 eV too high. These figures are from before hydrogen was tethered to the anions in the melt. The channel's gap, which the barrier for electrons subtracts, is unchecked, as are the density, the permittivity and the bonds.", "properties": {}}, "caveats": ["The barriers rest on the dipoles of the film's faces, which the potential and the assumed amount of hydrogen set, and the standard errors leave that out. The potential feels no long-range field, and nothing keeps a film unpolarised. So a stack's barriers are for the film's middle, between faces whose own can differ by 2 eV. An insulator that is grown on a sheet may meet it quite differently, and its screening of the sheet's gap isn't included.", "A stack has a gap if r²SCAN gives it over 0.3 eV at its one k-point. The others are averaged in, and the mean is unsound if they are the majority.", "By our own rule, a cell is partly crystallised if its cations' strongest Bragg peak is over half a perfect crystal's. Glassy ones have 0.15 to 0.4 of it, and some lie between.", "The hybrid's gaps of these glasses can miss those of real films by about 2 eV either way. Silica's is 9.9 eV against a measured 8.9 (Afanas'ev and Stesmans, 2000).", "The quick quench leaves defects in some films, such as molecules of water, or silicon with under four anions."], "this_stack": {"electron_barrier_ev": 2.534, "hole_barrier_ev": -0.093, "r2scan_gap_at_one_k_point_ev": 0.738}, "mean_of_all_stacks": {"electron_barrier_ev": 2.661, "hole_barrier_ev": -0.219, "percent_with_a_gap": 62.5}, "partly_crystallised": false, "strongest_bragg_peak_of_the_cations": 0.275, "closest_pair_across_without_hydrogen": {"atoms": "Se–O", "angstrom": 2.29}, "hydrogens_on_no_anion": 0, "oxygens_with_two_or_more_hydrogens": 0, "quench_ps": 15.0, "structure_from_learned_potential": {"lattice_angstrom": [[11.424, 0.0, 0.0], [-5.712, 9.894, 0.0], [0.0, 0.0, 27.69]], "sites_fractional": [["W", 0.1544, 0.6779, 0.0612], ["Se", 0.82, 0.344, 0.0002], ["Se", 0.8213, 0.3439, 0.1208], ["W", 0.3198, 0.0106, 0.0613], ["Se", 0.988, 0.6791, 0.0018], ["Se", 0.988, 0.6773, 0.1215], ["W", 0.1544, 0.1761, 0.061], ["Se", 0.8225, 0.8438, 0.0008], ["Se", 0.8222, 0.845, 0.1203], ["W", 0.3246, 0.512, 0.061], ["Se", 0.9886, 0.1769, 0.0001], ["Se", 0.9873, 0.1783, 0.1194], ["W", 0.4895, 0.8428, 0.0612], ["Se", 0.1564, 0.511, 0.0015], ["Se", 0.1535, 0.5084, 0.1189], ["W", 0.4887, 0.3454, 0.061], ["Se", 0.1552, 0.011, 0.0006], ["Se", 0.155, 0.0116, 0.1219], ["W", 0.6544, 0.677, 0.0609], ["Se", 0.3207, 0.3434, 0.0018], ["Se", 0.3215, 0.3439, 0.121], ["W", 0.8214, 0.0108, 0.0603], ["Se", 0.4894, 0.6772, 0.0003], ["Se", 0.489, 0.6771, 0.1216], ["W", 0.6557, 0.1776, 0.0606], ["Se", 0.3219, 0.8437, 0.0022], ["Se", 0.3223, 0.8438, 0.121], ["W", 0.8208, 0.5103, 0.061], ["Se", 0.487, 0.1768, 0.0012], ["Se", 0.4891, 0.1785, 0.1202], ["W", 0.9902, 0.8463, 0.0613], ["Se", 0.6547, 0.5106, 0.0006], ["Se", 0.655, 0.5109, 0.1211], ["W", 0.9856, 0.3428, 0.06], ["Se", 0.6541, 0.0097, 0.0007], ["Se", 0.6557, 0.0111, 0.1206], ["O", 0.475, 0.7473, 0.8593], ["Ba", 0.5372, 0.586, 0.6978], ["Ba", 0.1779, 0.5561, 0.6786], ["Ba", 0.5831, 0.9427, 0.787], ["O", 0.7724, 0.3506, 0.5394], ["O", 0.2126, 0.4835, 0.319], ["O", 0.312, 0.1741, 0.7294], ["Ba", 0.6114, 0.292, 0.8685], ["O", 0.7469, 0.8651, 0.5242], ["O", 0.1979, 0.8057, 0.659], ["O", 0.7921, 0.5592, 0.4439], ["Ba", 0.87, 0.0093, 0.6092], ["Ba", 0.9671, 0.0758, 0.2347], ["O", 0.5162, 0.1228, 0.6898], ["O", 0.0985, 0.6714, 0.2972], ["Ba", 0.6105, 0.6021, 0.8407], ["Ba", 0.535, 0.6572, 0.317], ["O", 0.2921, 0.2658, 0.4661], ["Zr", 0.2482, 0.6833, 0.349], ["O", 0.8061, 0.2064, 0.2417], ["Ba", 0.9469, 0.7355, 0.6564], ["O", 0.6484, 0.418, 0.706], ["O", 0.9995, 0.9296, 0.3302], ["O", 0.3081, 0.4701, 0.7323], ["O", 0.6957, 0.2545, 0.7816], ["Ba", 0.2241, 0.8903, 0.7555], ["O", 0.101, 0.5674, 0.3985], ["Ba", 0.127, 0.2401, 0.7126], ["O", 0.2814, 0.8593, 0.3775], ["Zr", 0.8415, 0.0433, 0.4768], ["Ba", 0.803, 0.2568, 0.6974], ["Ba", 0.9326, 0.3776, 0.3199], ["Ba", 0.49, 0.8988, 0.6582], ["Zr", 0.8808, 0.9196, 0.7494], ["Zr", 0.5149, 0.2394, 0.7485], ["O", 0.3923, 0.7669, 0.2899], ["O", 0.0178, 0.4277, 0.7565], ["Ba", 0.5923, 0.078, 0.3841], ["O", 0.6535, 0.9995, 0.4614], ["O", 0.5157, 0.4233, 0.4053], ["O", 0.4238, 0.0841, 0.805], ["Ba", 0.9901, 0.847, 0.8595], ["O", 0.6441, 0.8057, 0.6335], ["Zr", 0.3781, 0.2241, 0.4034], ["Ba", 0.5453, 0.4048, 0.5036], ["O", 0.745, 0.4605, 0.3053], ["O", 0.4247, 0.4317, 0.2813], ["O", 0.9344, 0.1793, 0.4184], ["Zr", 0.9195, 0.3377, 0.5817], ["O", 0.9528, 0.783, 0.7603], ["Ba", 0.0114, 0.5486, 0.8965], ["O", 0.0385, 0.8915, 0.5842], ["O", 0.6479, 0.584, 0.5774], ["O", 0.1488, 0.7362, 0.844], ["O", 0.0833, 0.4708, 0.5385], ["O", 0.1373, 0.7988, 0.4903], ["O", 0.2287, 0.2286, 0.3642], ["O", 0.4125, 0.1898, 0.5704], ["Ba", 0.5845, 0.0925, 0.5375], ["Ba", 0.214, 0.4099, 0.4192], ["Ba", 0.8678, 0.7281, 0.5251], ["O", 0.5282, 0.3834, 0.7985], ["O", 0.4574, 0.1845, 0.3431], ["Zr", 0.2292, 0.3119, 0.2965], ["O", 0.0504, 0.2997, 0.6286], ["Ba", 0.2381, 0.3817, 0.5576], ["Ba", 0.6371, 0.3648, 0.6184], ["O", 0.8181, 0.0637, 0.7379], ["Ba", 0.2113, 0.0457, 0.5116], ["O", 0.1477, 0.3531, 0.2262], ["O", 0.9955, 0.0416, 0.8043], ["Ba", 0.2605, 0.5801, 0.8019], ["O", 0.7252, 0.8099, 0.2391], ["O", 0.7385, 0.9644, 0.3413], ["Ba", 0.2163, 0.6084, 0.2335], ["O", 0.7503, 0.6637, 0.3596], ["Ba", 0.878, 0.703, 0.2813], ["O", 0.4001, 0.6779, 0.3934], ["Ba", 0.8486, 0.5244, 0.771], ["Ba", 0.2449, 0.9778, 0.3005], ["Ba", 0.899, 0.2148, 0.8166], ["O", 0.7564, 0.3294, 0.3889], ["Ba", 0.9138, 0.413, 0.4609], ["Ba", 0.3567, 0.934, 0.8812], ["Ba", 0.3547, 0.8061, 0.4617], ["O", 0.4343, 0.0383, 0.2315], ["O", 0.9307, 0.481, 0.6293], ["O", 0.1053, 0.3821, 0.8711], ["Ba", 0.0192, 0.775, 0.4057], ["O", 0.6739, 0.0939, 0.8751], ["O", 0.3808, 0.5781, 0.6141], ["O", 0.6884, 0.7743, 0.7668], ["O", 0.9067, 0.9327, 0.4355], ["O", 0.4488, 0.8286, 0.5614], ["O", 0.2128, 0.1584, 0.2557], ["O", 0.0068, 0.1918, 0.3129], ["O", 0.7488, 0.1648, 0.6104], ["Zr", 0.5429, 0.7025, 0.5716], ["O", 0.8103, 0.5427, 0.8626], ["O", 0.9279, 0.1785, 0.5294], ["Zr", 0.6999, 0.4707, 0.3778], ["O", 0.4598, 0.5887, 0.5074], ["Ba", 0.2678, 0.2122, 0.8296], ["Ba", 0.6285, 0.7228, 0.4361], ["Ba", 0.1787, 0.7111, 0.5693], ["O", 0.4266, 0.1137, 0.4489], ["O", 0.204, 0.0196, 0.8841], ["Ba", 0.5318, 0.2996, 0.2573], ["Zr", 0.9273, 0.0414, 0.3635], ["O", 0.986, 0.9694, 0.6865], ["O", 0.373, 0.7828, 0.7422], ["O", 0.4438, 0.3929, 0.8917], ["Ba", 0.607, 0.9629, 0.2559], ["Ba", 0.2698, 0.0588, 0.6451], ["H", 0.8142, 0.255, 0.2114], ["H", 0.7009, 0.77, 0.2074], ["H", 0.4016, 0.0293, 0.199], ["H", 0.2, 0.3395, 0.202], ["H", 0.4136, 0.3893, 0.9245], ["H", 0.6871, 0.0536, 0.9036], ["H", 0.1378, 0.3621, 0.9007], ["H", 0.4861, 0.7515, 0.8939]]}, "structure_after_r2scan": {"lattice_angstrom": [[11.424, 0.0, 0.0], [-5.712, 9.894, 0.0], [0.0, 0.0, 27.69]], "sites_fractional": [["W", 0.1155, 0.6361, 0.0552], ["Se", 0.7827, 0.304, 0.9943], ["Se", 0.783, 0.3028, 0.1155], ["W", 0.2802, 0.9716, 0.0536], ["Se", 0.9493, 0.6375, 0.995], ["Se", 0.9497, 0.6385, 0.1152], ["W", 0.1161, 0.1321, 0.0534], ["Se", 0.7843, 0.8032, 0.994], ["Se", 0.7847, 0.804, 0.1144], ["W", 0.2835, 0.4705, 0.0549], ["Se", 0.9493, 0.136, 0.9936], ["Se", 0.9503, 0.136, 0.1135], ["W", 0.4505, 0.8035, 0.0553], ["Se", 0.1168, 0.4701, 0.9948], ["Se", 0.1155, 0.4692, 0.1149], ["W", 0.4505, 0.3043, 0.0541], ["Se", 0.1253, 0.9766, 0.9878], ["Se", 0.1176, 0.9713, 0.1158], ["W", 0.6162, 0.6356, 0.0548], ["Se", 0.2817, 0.3021, 0.9943], ["Se", 0.282, 0.3011, 0.1143], ["W", 0.7824, 0.9694, 0.0542], ["Se", 0.4503, 0.637, 0.9944], ["Se", 0.4499, 0.6364, 0.1157], ["W", 0.6165, 0.1369, 0.055], ["Se", 0.2818, 0.8017, 0.9952], ["Se", 0.2826, 0.8052, 0.1148], ["W", 0.7822, 0.4693, 0.0554], ["Se", 0.4498, 0.1379, 0.9937], ["Se", 0.4487, 0.1372, 0.1144], ["W", 0.9542, 0.8081, 0.0545], ["Se", 0.6184, 0.471, 0.9942], ["Se", 0.6154, 0.4692, 0.1156], ["W", 0.9494, 0.3036, 0.0544], ["Se", 0.6152, 0.9695, 0.9946], ["Se", 0.6174, 0.9706, 0.1155], ["O", 0.4993, 0.7849, 0.861], ["Ba", 0.5516, 0.6183, 0.6948], ["Ba", 0.1963, 0.5814, 0.6796], ["Ba", 0.6025, 0.9795, 0.7839], ["O", 0.785, 0.3807, 0.5438], ["O", 0.2181, 0.474, 0.3169], ["O", 0.3289, 0.1913, 0.7309], ["Ba", 0.6337, 0.32, 0.8714], ["O", 0.7553, 0.8771, 0.5287], ["O", 0.2104, 0.8282, 0.6605], ["O", 0.799, 0.5655, 0.446], ["Ba", 0.882, 0.0315, 0.6114], ["Ba", 0.9548, 0.0673, 0.2363], ["O", 0.5422, 0.1217, 0.7103], ["O", 0.1099, 0.6713, 0.2957], ["Ba", 0.6261, 0.6293, 0.8411], ["Ba", 0.5285, 0.6304, 0.317], ["O", 0.3043, 0.2744, 0.4638], ["Zr", 0.2588, 0.6834, 0.3491], ["O", 0.797, 0.1989, 0.2401], ["Ba", 0.9577, 0.7537, 0.6582], ["O", 0.6523, 0.4267, 0.7092], ["O", 0.0099, 0.9287, 0.3354], ["O", 0.3222, 0.4922, 0.7316], ["O", 0.7104, 0.2821, 0.79], ["Ba", 0.2478, 0.9151, 0.756], ["O", 0.1048, 0.5666, 0.3964], ["Ba", 0.1445, 0.2585, 0.7158], ["O", 0.2979, 0.8596, 0.3771], ["Zr", 0.8429, 0.046, 0.4789], ["Ba", 0.8156, 0.2779, 0.7029], ["Ba", 0.9403, 0.3782, 0.323], ["Ba", 0.5009, 0.9243, 0.6561], ["Zr", 0.9048, 0.9435, 0.7535], ["Zr", 0.526, 0.2614, 0.753], ["O", 0.3983, 0.7518, 0.289], ["O", 0.0335, 0.4655, 0.7764], ["Ba", 0.597, 0.0815, 0.3871], ["O", 0.6552, 0.9921, 0.4614], ["O", 0.5277, 0.4329, 0.402], ["O", 0.4265, 0.1094, 0.8155], ["Ba", 0.0116, 0.8627, 0.8625], ["O", 0.6549, 0.8299, 0.6339], ["Zr", 0.3914, 0.2342, 0.4024], ["Ba", 0.5553, 0.4202, 0.5031], ["O", 0.756, 0.4641, 0.3063], ["O", 0.4196, 0.4136, 0.2734], ["O", 0.9426, 0.1794, 0.4203], ["Zr", 0.9267, 0.3584, 0.5863], ["O", 0.9753, 0.8075, 0.7646], ["Ba", 0.0379, 0.5621, 0.8815], ["O", 0.0529, 0.9119, 0.5858], ["O", 0.6517, 0.6006, 0.5792], ["O", 0.1789, 0.776, 0.8464], ["O", 0.091, 0.4851, 0.5424], ["O", 0.1478, 0.8046, 0.4915], ["O", 0.2382, 0.2268, 0.3611], ["O", 0.4258, 0.2027, 0.5722], ["Ba", 0.6043, 0.1131, 0.536], ["Ba", 0.2099, 0.4014, 0.4164], ["Ba", 0.8787, 0.7413, 0.5264], ["O", 0.5392, 0.4034, 0.8047], ["O", 0.4664, 0.1848, 0.3426], ["Zr", 0.2256, 0.3003, 0.2937], ["O", 0.0582, 0.3157, 0.6305], ["Ba", 0.2544, 0.4081, 0.5602], ["Ba", 0.6467, 0.3866, 0.6191], ["O", 0.8561, 0.0993, 0.744], ["Ba", 0.2324, 0.0566, 0.5103], ["O", 0.1357, 0.3397, 0.2232], ["O", 0.0201, 0.0586, 0.8103], ["Ba", 0.2923, 0.6067, 0.802], ["O", 0.7195, 0.8035, 0.2397], ["O", 0.7424, 0.9531, 0.3469], ["Ba", 0.2222, 0.6016, 0.2338], ["O", 0.7627, 0.6685, 0.3601], ["Ba", 0.8871, 0.7089, 0.2836], ["O", 0.4032, 0.668, 0.3916], ["Ba", 0.8552, 0.5473, 0.7716], ["Ba", 0.2489, 0.9794, 0.3026], ["Ba", 0.922, 0.2354, 0.8233], ["O", 0.767, 0.3343, 0.3914], ["Ba", 0.9239, 0.4213, 0.4648], ["Ba", 0.3864, 0.9603, 0.8854], ["Ba", 0.3674, 0.7908, 0.4652], ["O", 0.4373, 0.0258, 0.2307], ["O", 0.9432, 0.5017, 0.6349], ["O", 0.1494, 0.3937, 0.8714], ["Ba", 0.0341, 0.7766, 0.4084], ["O", 0.6878, 0.1153, 0.8797], ["O", 0.3897, 0.6069, 0.6146], ["O", 0.7107, 0.801, 0.7668], ["O", 0.9124, 0.9333, 0.4391], ["O", 0.4642, 0.8522, 0.5593], ["O", 0.196, 0.1402, 0.2522], ["O", 0.0064, 0.1845, 0.314], ["O", 0.7536, 0.1896, 0.6165], ["Zr", 0.5588, 0.7278, 0.5703], ["O", 0.834, 0.5833, 0.8646], ["O", 0.9023, 0.1885, 0.5299], ["Zr", 0.7147, 0.4781, 0.3797], ["O", 0.4675, 0.6124, 0.5077], ["Ba", 0.2846, 0.2326, 0.8393], ["Ba", 0.643, 0.7322, 0.4319], ["Ba", 0.193, 0.7295, 0.5714], ["O", 0.448, 0.1349, 0.4493], ["O", 0.22, 0.04, 0.9127], ["Ba", 0.5481, 0.2945, 0.2597], ["Zr", 0.9327, 0.0369, 0.3671], ["O", 0.0043, 0.9907, 0.6892], ["O", 0.3927, 0.7995, 0.7406], ["O", 0.4591, 0.4294, 0.8972], ["Ba", 0.6078, 0.9588, 0.2652], ["Ba", 0.2645, 0.0713, 0.6436], ["H", 0.8425, 0.2693, 0.2165], ["H", 0.6856, 0.7574, 0.2094], ["H", 0.3827, 0.024, 0.2038], ["H", 0.1905, 0.3214, 0.2012], ["H", 0.4106, 0.4281, 0.9258], ["H", 0.699, 0.0587, 0.9028], ["H", 0.1961, 0.3981, 0.901], ["H", 0.5266, 0.7997, 0.8944]]}, "definitions": "The barrier for holes is the channel's valence edge less the insulator's, and that for electrons is the insulator's conduction edge less the channel's. By our own rule, the glass's valence edge passes over one filled level for every 20 anions, which in oxides usually puts it 0.2 to 0.7 eV under the highest, and with nitrogen can put it further. Its conduction edge passes over up to as many empty levels that are spread over fewer than ten atoms.", "run_times": ["r²SCAN and HSE06 on the channel in our DFT code, 2 runs (3 to 12 atoms): 24 to 45 s each on 16 vCPUs (AMD EPYC, Intel Xeon).", "melt, quench and vibrations of the glass with PET-MAD, 6 runs (88 atoms): 732 to 1,873 s each on 4 vCPUs (AMD EPYC, Intel Xeon).", "r²SCAN relaxation of the glass in our DFT code, 6 runs (88 atoms): 224 to 3,549 s each on 16 vCPUs (AMD EPYC, Intel Xeon).", "levels of the glass in our DFT code, once with HSE06 and twice with dielectric-dependent PBE0, 6 runs (88 atoms): 292 to 3,812 s each on 16 vCPUs (AMD EPYC, Intel Xeon).", "melt and quench of the film with PET-MAD, 16 runs (122 atoms): 1,256 to 3,727 s each on 4 vCPUs (AMD EPYC).", "relaxation of the sheet on the film with PET-MAD and D3, 16 runs (158 atoms): 261 to 761 s each on 4 vCPUs (AMD EPYC, Intel Xeon).", "r²SCAN+rVV10 relaxation of the stack in our DFT code, 16 runs (158 atoms): 106 to 368 s each on 16 vCPUs (AMD EPYC, Intel Xeon)."]}